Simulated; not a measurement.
{"material": "amorphous Hf₅₉Al₄₁ oxynitride with 49% N", "nominal_atomic_percent": {"Al": 16.79, "Hf": 24.16, "N": 28.93, "O": 30.11}, "how_its_cells_were_made": "The learned potential PET-MAD-S 1.6 cooled 6 melts of about 100 atoms (starting temperature 4100 to 4500 K) at 91 to 99 K/ps, with its pressure corrected to DFT's, to 45% of their starting temperature, and then to 300 K in a few ps. VASP, in r²SCAN+rVV10 without spin, then relaxed each glass's atoms and volume at 0 K. Springs kept the hot anions from pairing. So fast a quench leaves more disorder than a real glass has, and the composition may really crystallise or unmix.", "cell": "Number 2 of 6. One cell's values scatter about the glass's.", "atoms_in_the_cell": {"Al": 17, "Hf": 24, "N": 29, "O": 30}, "structure": {"method": "A learned potential's quench, last relaxed in r²SCAN+rVV10 by our DFT code.", "cubic_cell_side_angstrom": 10.556, "positions_angstrom": {"Al": [[7.32, 7.83, 6.27], [3.37, 10.43, 1.14], [2.88, 6.3, 6.14], [1.97, 5.13, 3.35], [1.75, 4.49, 9.48], [9.8, 0.44, 2.83], [3.34, 1.94, 9.49], [5.41, 9.28, 10.18], [1.01, 8.22, 2.16], [2.23, 8.8, 7.02], [4.47, 2.93, 3.65], [5.5, 9.33, 4.06], [6.12, 6.83, 1.4], [8.24, 6.51, 3.78], [5.02, 8.96, 7.18], [4.1, 1.22, 6.54], [10.3, 9.09, 4.7]], "Hf": [[2.79, 7.26, 10.47], [9.83, 2.97, 4.37], [7.88, 4.78, 9.31], [0.68, 10.37, 9.93], [10.28, 5.91, 5.8], [6.65, 1.48, 8.67], [10.16, 5.46, 0.83], [9.22, 2.21, 0.2], [10.51, 7.37, 8.59], [8.47, 8.31, 1.01], [5.45, 6.48, 9.18], [3.71, 7.53, 2.9], [4.45, 4.15, 0.67], [4.76, 3.77, 7.8], [2.06, 3.23, 6.03], [10.14, 3.18, 7.9], [10.17, 0.35, 6.74], [7.94, 9.14, 8.59], [2.22, 0.24, 4.06], [7.48, 4.07, 2.4], [6.8, 0.94, 1.93], [7.3, 0.66, 5.59], [7.23, 4.39, 5.77], [1.83, 2.61, 1.83]], "N": [[9.15, 0.06, 4.83], [1.13, 6.14, 9.99], [5.68, 7.98, 2.84], [7.85, 6.4, 2.04], [4.22, 6.37, 1.08], [10.51, 1.16, 8.75], [2.56, 8.77, 1.27], [1.2, 6.9, 6.8], [5.76, 2.05, 6.84], [1.09, 9.73, 5.89], [0.56, 9.62, 3.15], [0.23, 2.22, 6.17], [9.56, 9.04, 9.86], [5.08, 2.64, 9.58], [6.24, 9.28, 5.74], [8.49, 2.11, 2.53], [2.59, 3.24, 10.55], [3.38, 1.92, 4.99], [3.26, 3.93, 2.64], [8.1, 0.33, 7.49], [0.94, 4.52, 4.82], [8.96, 8.03, 7.22], [6.72, 8.05, 10.46], [8.66, 4.71, 4.09], [8.54, 4.07, 0.68], [3.02, 1.07, 2.39], [6.25, 5.24, 0.06], [6.33, 5.03, 7.79], [9.12, 4.83, 7.11]], "O": [[7.55, 1.0, 10.55], [3.11, 2.17, 7.72], [1.37, 4.09, 7.8], [3.67, 10.14, 7.01], [1.74, 6.63, 2.42], [6.32, 7.77, 7.78], [1.52, 8.8, 8.74], [0.61, 1.7, 3.45], [3.66, 9.31, 4.04], [8.26, 2.81, 8.87], [7.19, 6.46, 5.23], [0.55, 4.25, 2.19], [10.2, 7.43, 1.45], [0.01, 3.75, 9.91], [5.85, 10.12, 8.69], [3.73, 7.7, 6.82], [6.08, 0.46, 3.75], [5.14, 10.4, 0.92], [2.75, 0.41, 10.1], [3.53, 4.67, 6.43], [4.21, 8.23, 9.39], [9.04, 6.34, 9.74], [8.15, 2.59, 5.52], [5.89, 3.87, 4.3], [3.13, 6.29, 4.39], [0.1, 0.98, 1.03], [9.63, 7.43, 4.46], [5.72, 2.82, 1.97], [3.75, 5.25, 9.16], [8.35, 9.99, 2.09]]}}, "density": {"method": "The volume that VASP's r²SCAN+rVV10 gave after the learned potential's quench.", "known_error": "It was 4% from the measured density (root mean square) in 45 oxide glasses and dense films.", "g_per_cm3": 7.95}, "thermal_conductivity": {"method": "Calculated by the harmonic theory of Allen and Feldman, in r²SCAN+rVV10 without spin, by our plane-wave PAW DFT code. That relaxed the cell's atoms again at its volume, to 0.003 eV/Å, and found its force constants by perturbation theory, at 500 eV and Γ. They were interpolated to 4×4×4 wavevectors, with the long-ranged forces of the Born charges. A mode's diffusivity sums its couplings to the others by the heat flux, and we gave that sum's delta function a Gaussian's standard deviation of 1.3 meV, which is four spacings of the lower half of the modes. The modes have Bose–Einstein statistics, and the structure is frozen at every temperature. Anharmonicity, the long free paths of sound waves, any electrons' heat and a film's interfaces are left out.", "known_error": "It usually reads low, and it failed its check on films. For about 55 bulk oxide glasses at room temperature, it gave a median 0.8 of the measured value, and 0.65 to 1.1 for eight in ten. About a quarter of those were measured as diffusivities, which we multiplied by our own heat capacities. For 19 oxide and nitride films the median was 0.8 too, but that range was 0.5 to 1.6, and it predicted the changes between one laboratory's films no better than assuming none. In–Zn and In–Ga–Zn oxides read 0.45 to 0.75, and no oxide of Hf or Zr could be checked. Other temperatures are nearly unchecked, and the cold values can be much lower still, as Si₃N₄'s was at 100 K.", "at_300_k_w_per_m_k": 0.794, "along_x_y_and_z_at_300_k_w_per_m_k": [0.757, 0.831, 0.793], "by_temperature_w_per_m_k": {"100 K": 0.341, "150 K": 0.495, "200 K": 0.623, "250 K": 0.721, "300 K": 0.794, "400 K": 0.889, "500 K": 0.943, "600 K": 0.977}}, "dielectric_response": {"method": "Perturbation theory in r²SCAN+rVV10 by our DFT code, on a shifted 2×2×2 mesh, with the ions' part from the harmonic modes at Γ. One soft mode can dominate that part in a cell.", "known_error": "These weren't themselves checked against measurements. In 356 oxide cells both constants were a median 2% above those of a method in VASP, whose static constant erred by about 25% against measured oxides. That one was 1.6 to 1.8 times too high for five of nine films with much La or Zr, and only 0.4 to 0.6 of the four highest measured constants, those of Nb₂O₅, SrTa₂O₆, LaLuO₃ and a bismuth borate.", "electronic_dielectric_constant": 5.21, "static_dielectric_constant": 22.5, "mean_born_charges_e": {"Al": 2.94, "Hf": 4.66, "N": -2.99, "O": -2.51}}, "run_times": ["r²SCAN+rVV10 relaxation, perturbation theory with a field and Allen–Feldman sums in our DFT code (100 atoms): 585 s on 16 vCPUs (AMD EPYC)."]}